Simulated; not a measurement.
{"formula": "RbSnSbSe3", "space_group": "P2_1/m", "property": "Mössbauer parameters", "of": {"nucleus": "121Sb"}, "method": {"name": "r²SCAN+rVV10", "program": "dft", "known_error": "In our tests its isomer shifts missed 16 measured ones by 0.5 mm/s on average, and its quadrupole couplings missed 83 measured ones of various elements, three of them Sb's, by 10% in the median."}, "notes": ["The parameters are for atoms at rest. Velocities are for the γ ray of 37.13 keV. The coupling is eQVzz, for the ground level's tabulated quadrupole moment Q of −543 mb (Stone, IAEA, INDC(NDS)-0833, 2021).", "The isomer shift is against InSb, from the density at the nucleus by a straight line that is fitted to the measured shifts of 16 sites. In our tests that line put InSb itself at +0.47 mm/s, and not at zero. How well it ranks similar crystals hasn't been tested.", "Spin–orbit coupling is left out, which can move the gradients at and beside Sn and Sb. In our tests it moved some heavy elements' by next to nothing, and Bi's in Bi₂Se₃ by over half.", "The remaining notes are on the crystal's structure and ground state.", "Without spin–orbit coupling, a narrow gap in r²SCAN+rVV10 of a compound of Sb, Te, Hg or Tl can be too wide as well as too narrow."], "structure": {"cell": {"a": 8.758, "b": 4.136, "c": 11.344, "beta": 110}, "sites": [["Rb", "2e", 0.2211, 0.25, 0.2623], ["Sn", "2e", 0.1434, 0.25, 0.5553], ["Sb", "2e", 0.629, 0.25, 0.1502], ["Se", "2e", 0.1248, 0.25, 0.7855], ["Se", "2e", 0.616, 0.25, 0.9073], ["Se", "2e", 0.6416, 0.25, 0.4217]], "relaxed_in": "r²SCAN+rVV10", "starting_structure": "a calculated one from the Alexandria database"}, "values": {"sites": {"Sb": {"isomer_shift_mm_per_s": -8.19, "quadrupole_coupling_mm_per_s": 1.7, "Vzz_1e21_V_per_m2": -3.88, "asymmetry": 0.08, "Vzz_axis": "towards a neighbouring Se"}}}, "ground_state": {"method": "r²SCAN+rVV10", "program": "dft", "energy_above_hull_meV_per_atom": 49, "magnetic_order": "none"}, "notes_on_the_results": {"notes": ["By Löwdin's projections, Sb's valence shell holds 1.96 s and 2.37 p electrons, of which the p orbital along the axis of Vzz holds 0.79 electrons, and the two across it 0.79 each on average. These counts move charge from anions to cations, so they compare only between sites with like neighbours, and to about 0.03 electron. In our tests an imbalance of under 0.2 electron followed the gradient poorly. In a few test crystals an s electron was worth about −19 mm/s of shift, and a p electron +1."]}, "run_times": {"this_property": ["r²SCAN+rVV10 single point with electric field gradients (12 atoms, 120 k-points): 14 s on 16 vCPUs (Intel Xeon).", "r²SCAN+rVV10 single point (12 atoms, 120 k-points): 39 s on 16 vCPUs (Intel Xeon).", "Together these used 14 vCPU-minutes."]}}